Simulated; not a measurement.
{"formula": "CsCaIrCl6", "space_group": "P312", "property": "Bader charges", "method": {"name": "r²SCAN+rVV10, with Bader's analysis of the density", "program": "our DFT code", "known_error": "In our tests on over 100 crystals, our DFT code's and VASP's mean charges of an element differed by 0.01 e in the median, and by about 0.3 e at most, in perchlorates, where our DFT code's match a calculation with all the electrons."}, "notes": ["A Bader charge is not an oxidation state: in a salt it's usually smaller, and in an alloy it also counts how the atoms share the space.", "Our own script averages the atoms' charges, and gives any maximum of the density on a bond between two like atoms of a non-metal or metalloid to those atoms.", "The values leave out spin–orbit coupling.", "The remaining notes are on the crystal's structure and ground state.", "In our tests on compounds of Rh, Ir, Pd, Pt or Au with oxygen or a halogen, the gap in r²SCAN+rVV10 was typically 30 to 50% narrower than HSE06's, which may itself be too wide.", "With spin–orbit coupling a gap in r²SCAN+rVV10 is usually too narrow, so it needn't be nearer the real one than the gap without."], "structure": {"cell": {"a": 6.564, "c": 7.731}, "sites": [["Cs", "1a", 0, 0, 0], ["Ca", "1d", "1/3", "2/3", 0.5], ["Ir", "1f", "2/3", "1/3", 0.5], ["Cl", "6l", 0.3793, 0.0415, 0.6816]], "relaxed_in": "r²SCAN+rVV10", "starting_structure": "a calculated one from the Alexandria database"}, "values": {"mean_charges_e": {"Cs": 0.9, "Ca": 1.59, "Ir": 1.06, "Cl": -0.59}, "mean_basin_volumes_Å3": {"Cs": 38.6, "Ca": 13.1, "Ir": 15.0, "Cl": 31.4}}, "ground_state": {"method": "r²SCAN+rVV10", "program": "our DFT code", "energy_above_hull_meV_per_atom": 65, "magnetic_order": "none"}, "notes_on_the_results": {"notes": ["The basins leave out 12% of the cell, where the density is under 0.001 electrons per bohr³."]}, "run_times": {"this_property": ["Our DFT code, r²SCAN+rVV10 single point with Bader charges (9 atoms, 150 k-points): 34 s on 4 vCPUs (Intel Xeon)."]}}